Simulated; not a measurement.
{"formula": "Ba3Ca13", "space_group": "Amm2", "property": "magnetic ground state among collinear orders", "method": {"name": "r²SCAN", "program": "dft", "known_error": "On metals with no moment on V to Ni or in an f shell in our tests, it told rightly whether a magnet has a net moment or is an antiferromagnet in 4 of 7, gave moments to 7 of 18 that have no magnetic order, and made weak magnets' moments several times too large. Its competing phases and elements may have used any of our builds. Put on one zero, their energies agreed within 0.13 meV per atom in nine of ten, but about one magnetic run in fifty ended in another state."}, "notes": ["The moments are spins alone, and a site's is that within a sphere whose radius is about 0.4 of its atom's shortest bond.", "A label such as Ba2 counts that element's sites, in the structure's order."], "caution": "Some of these results are doubtful; see the notes after them.", "structure": {"cell": {"a": 10.757, "b": 11.811, "c": 11.837}, "sites": [["Ba", "2a", 0, 0, 0], ["Ba", "4c", 0.2575, 0, 0.2538], ["Ca", "2a", 0, 0, 0.5061], ["Ca", "2b", 0.5, 0, 0.5093], ["Ca", "2b", 0.5, 0, 0.9917], ["Ca", "4c", 0.2529, 0, 0.7468], ["Ca", "4d", 0, 0.244, 0.7501], ["Ca", "4e", 0.5, 0.241, 0.7513], ["Ca", "8f", 0.2566, 0.2457, 0.5017]], "relaxed_in": "r²SCAN", "starting_structure": "a calculated one from the Alexandria database"}, "values": {"magnetic_order": "ferromagnetic", "kind_of_order_is_decided_in_this_method": false, "net_moment_μB_per_formula_unit": 0.58, "magnetisation_T": 0.009, "site_moments_μB": {"Ba2": 0.06, "Ca2": 0.03}, "spin_polarisation_at_fermi_level_percent": -2, "list_of_orders": [{"order": "parallel spins", "energy_meV_per_magnetic_atom": 0}, {"order": "no moments", "energy_meV_per_magnetic_atom": 9.1}]}, "ground_state": {"method": "r²SCAN", "program": "dft", "energy_above_hull_meV_per_atom": 24}, "notes_on_the_results": {"notes": ["By their coarse meshes of k-points, the list's energies can be several meV off.", "The polarisation is averaged over about 0.1 eV, and is negative since it favours the minority spin.", "The magnetic order is undecided, since no order with opposed spins was tried. The values are for parallel spins. DFT often gives a metal weak moments that the real one lacks, so this one's may not be real.", "This is the lowest state found from two collinear starts. The list's distances and energies, per magnetic atom, are from rougher runs with fewer k-points, on the structure relaxed from parallel spins. With the two compared states relaxed and with the full k-points, the best other state lies 7.1 meV per magnetic atom higher. Most of the moment lies outside the spheres of the atoms that count as magnetic, so these energies aren't couplings between those atoms' spins. The atoms that count as magnetic here are 2/3 of the Ba and 8% of the Ca."]}}